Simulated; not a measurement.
{"formula": "Ba3CoRu2O9", "space_group": "Cmcm", "property": "magnetic ordering temperature, exchange couplings and magnons", "method": {"name": "r²SCAN linear response, with a classical Monte Carlo", "program": "The DFT code and UppASD 6.0.2"}, "notes": ["These values belong to the calculated collinear order, which may well not be the real one, and another order would have others.", "The spins are turned slightly, with all the electrons free to relax, and the energy is mapped on E = −Σ J e·e over pairs of unit vectors, so a positive J favours parallel spins.", "The response leaves out the U with which the crystal was relaxed.", "The model leaves out anisotropy, which can hold a collinear order against a small gain.", "The Curie–Weiss temperature is much rougher than an ordering temperature, and can have the wrong sign where couplings compete.", "A coupling's neighbours are the number of such pairs that an atom of its first site has, on average.", "With the same couplings, quantum spins S would have mean-field and Curie–Weiss temperatures (S + 1)/S times as large as these classical ones.", "An element's sites are numbered as they come in the structure.", "The remaining notes are on the crystal's structure and ground state.", "The crystal's structure is within 0.1 Å of space group P6_3/mmc.", "r²SCAN+U can choose the wrong magnetic order, or give one to a crystal that really has none.", "With a U, an order of the d orbitals can distort a crystal far more than it really does."], "caution": "Some of these results are doubtful; see the notes after them.", "structure": {"cell": {"a": 5.778, "b": 9.979, "c": 14.2}, "sites": [["Ba", "4c", 0, 0.0026, 0.25], ["Ba", "8f", 0, 0.3352, 0.0892], ["Co", "4a", 0, 0, 0], ["Ru", "8f", 0, 0.331, 0.6543], ["O", "4c", 0, 0.5184, 0.25], ["O", "8f", 0, 0.1671, 0.5855], ["O", "8g", 0.2266, 0.7435, 0.25], ["O", "16h", 0.2409, 0.4113, 0.5824]], "relaxed_in": "r²SCAN+U (U = 2.3 eV on Co)", "starting_structure": "a calculated one from the Materials Project"}, "values": {"neel_temperature_K": null, "mean_field_temperature_K": null, "curie_weiss_temperature_K": 64, "model_keeps_the_order": false, "magnon_bandwidth_meV": null, "mean_spins_with_what_they_induce_μB": {"Co": 3.0, "Ru": 2.74}, "chief_couplings": [{"pair": "Ru–Ru", "distance_Å": 2.72, "neighbours": 1, "spins": "opposed", "J_meV": -40.5}, {"pair": "Ru–Ru", "distance_Å": 5.49, "neighbours": 2, "spins": "opposed", "J_meV": -7.6}, {"pair": "Ru–Ru", "distance_Å": 5.53, "neighbours": 1, "spins": "parallel", "J_meV": -2.1}, {"pair": "Ru–Ru", "distance_Å": 5.77, "neighbours": 6, "spins": "67% opposed", "J_meV": -1.2}, {"pair": "Co–Ru", "distance_Å": 3.96, "neighbours": 2, "spins": "opposed", "J_meV": 11.2}, {"pair": "Co–Ru", "distance_Å": 4.0, "neighbours": 4, "spins": "parallel", "J_meV": 16.7}, {"pair": "Co–Co", "distance_Å": 5.77, "neighbours": 6, "spins": "67% opposed", "J_meV": -1.1}]}, "measured": ["The measured Néel temperature is 93 K (quoted by Senn et al., Journal of Physics: Condensed Matter, 2013)."], "ground_state": {"method": "r²SCAN+U", "program": "dft", "energy_above_hull_meV_per_atom": 0, "magnetic_order": "antiferromagnetic"}, "notes_on_the_results": {"notes": ["In this calculation it is an insulator. The moments on O2 (0.17 μB) and O4 (0.28 μB) count as induced, and not as spins. Induced moments are by Hirshfeld's partitioning.", "All of one atom's couplings add up to: Co +45.4, Ru +77.4 meV. In such a sum each counts as positive where it favours this order. The model fades them out between 7 and 14 Å, and each sum is of the faded ones, though the chief couplings are given whole. In the model, parallel spins lie 27 meV per spin above this order, with the structure held.", "Cooled in UppASD, the model ends in a spiral or canted state, 1.5 meV per spin below this order. That gain is 4.4% of the cooled state's energy. In that state the Co–Ru pairs at 3.96 Å that are opposed in this order have a mean cosine of +0.46, and the Ru–Ru pairs at 5.49 Å that are opposed in this order have a mean cosine of +0.20.", "In a classical Monte Carlo (UppASD) the cooled state orders at 120 K, against 271 K in mean field. Since that state isn't the collinear order that was calculated, neither of its temperatures is given as a value. Couplings from small turns may not hold so far from the calculated order, so they suggest only that turning some spins would lower it.", "The response is on a k-mesh of 54 points, with a smearing of 0.05 eV.", "The remaining notes are on the crystal's structure and ground state.", "The crystal's relaxation began in space group P6_3/mmc with 30 atoms in the primitive cell, and didn't keep that symmetry.", "The crystal has moments on Ru, which has no U, and in our tests on such compounds the gap in r²SCAN+U was typically a third of HSE06's.", "The ground state leaves out spin–orbit coupling, which is strong on Ru, and can change or remove the moments, and with them the order and any gap."]}, "run_times": {"this_property": ["r²SCAN single point (60 atoms, 24 k-points, spin-polarised, light settings): 62 s on 16 vCPUs (AMD EPYC).", "r²SCAN single point with exchange couplings (60 atoms, 54 k-points, spin-polarised): 11 min on 16 vCPUs (Intel Xeon).", "UppASD, classical Heisenberg Monte Carlo temperature scan with the model's ground state (12 spins and 1,008 couplings per cell, supercells of some thousands of spins): 3.0 min on 2 vCPUs (AMD EPYC).", "Together these used 3.2 vCPU-hours."]}}